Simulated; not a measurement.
{"formula": "CuC2N3", "space_group": "Cmcm", "property": "point defect", "of": {"defect": "interstitial H"}, "method": {"name": "r²SCAN+rVV10 supercell at one k-point, searched from several starting structures in PBEsol, corrected for its size, and set against HSE06's band edges", "program": "VASP 6.6.1, with our DFT code for the band edges and the permittivity, and pydefect 0.10.1 for the correction", "known_error": "Hydrogen's levels were 0.07 eV from measured ones on average in eight semiconductors, though in wide gaps it came out deep where a shallow state is also seen; formation energies were 0.5 eV off for Schottky and Frenkel pairs, nearly all in halides, and a like calculation of neutral oxygen vacancies was 0.8 eV off."}, "notes": ["Charges from +1 to −1 were calculated, in a supercell of 108 atoms whose images lie 10.1 Å apart. There, at one mean-value k-point, away from Γ, VASP relaxed 13 defect structures with PBEsol, and then, with r²SCAN+rVV10, the best at each charge that the defect held. A relaxation stops, often at its first step in the second functional, once it is predicted to gain under 4 meV more in the first or 8 meV in the second, and that gain is counted. One that runs out of steps may have up to 50 meV left. The size correction (after Kumagai and Oba) uses a static permittivity of 4.1 to 8.4 by axis.", "Only its likeliest places were calculated, so a lower one may have been missed. Only the nearest neighbours are listed, so longer bonds may be left out. HSE06 often makes so wide a gap too narrow, by a few tenths of an eV or, in the widest, by over 2 eV, so levels may lie further from one edge or both than is given, and one just inside the true gap may be missed. The edges' error also passes into the formation energies of charged states, and of those with a shallow or localised carrier.", "The remaining notes are on the crystal's structure and ground state.", "The gap in r²SCAN+rVV10 is typically 20 to 30% too narrow, by our tests."], "caution": "Some of these results are doubtful; see the notes after them.", "values": {"host_band_gap_eV": 3.4, "stable_charges": [1, 0, -1], "transition_levels": [{"charges": "+1/0", "above_valence_band_eV": 0.98, "below_conduction_band_eV": 2.42}, {"charges": "0/-1", "above_valence_band_eV": 1.86, "below_conduction_band_eV": 1.54}], "formation_energy_with_fermi_level_at_valence_band_top_eV": {"+1": 0.26, "0": 1.24, "-1": 3.1}, "formation_energy_with_fermi_level_in_mid_gap_eV": 1.24, "growth_for_these_energies": {"favours_the_defect": "most", "chemical_potentials_from_elements_at_0_K_eV": {"H": -0.71}, "in_equilibrium_with": ["H₂ gas at 1000 K and 1 bar"]}, "unpaired_electrons": {"+1": 0, "0": 1, "-1": 0}, "capture_of_a_carrier": {"charge_before": -1, "captures": "hole", "zero_phonon_line_eV": 1.86, "relaxation_energy_eV": 0.22, "mean_phonon_energy_meV": 108, "huang_rhys_factor": null, "classical_barrier_to_nonradiative_capture_eV": 3.06, "emission_peak_if_radiative_eV": 1.64, "emission_width_at_300_K_eV": 0.37}}, "structure": {"cell": {"a": 3.37, "b": 5.791, "c": 15.611}, "sites": [["Cu", "4a", 0, 0, 0], ["C", "8f", 0, 0.1842, 0.1767], ["N", "4c", 0, 0.2846, 0.25], ["N", "8f", 0, 0.1197, 0.1059]], "relaxed_in": "r²SCAN+rVV10", "starting_structure": "a calculated one from the Materials Cloud three-dimensional crystals database, as copied in the data set Massive Atomic Diversity"}, "ground_state": {"method": "r²SCAN+rVV10", "program": "our DFT code", "energy_above_hull_meV_per_atom": 346, "magnetic_order": "none"}, "notes_on_the_results": {"notes": ["Aligned by the mean electrostatic potential, HSE06's valence-band top lies 0.74 eV below r²SCAN+rVV10's, and its conduction-band bottom 0.36 eV above r²SCAN+rVV10's, whose gap is 2.30 eV with the supercell's settings. Unless it is said below, a deep level stays put while those edges move, so its depth changes by that edge's shift.", "At a charge of +1, it has 1 N at 1.06 Å, and one Cu atom has moved 1.0 Å off its site. At a charge of 0, with one unpaired electron and 79% of the atoms' spin on three Cu and one N, it has 1 C at 1.10 Å, and one N atom has moved 0.8 Å away from it. At a charge of −1, it has 1 C at 1.09 Å, and 2 N atoms have moved 0.6 to 0.8 Å off their sites.", "At a charge of −1 the defect can capture a hole from the valence-band top, which frees 1.86 eV. The atoms then move, by 2.9 amu^½ Å in mass-weighted distance, and give 0.22 eV to phonons, so the emission peaks at 1.64 eV. Of that relaxation, 0.09 eV is the correction for the cell's size, mostly for the ions' polarisation beyond it. The motion and its forces are only those within the cell. By the forces that set off that motion, the phonons' mean energy is 108 meV, and so the Huang–Rhys factor is 2.0. That makes the band 0.36 eV wide at half its height in the cold, and 0.37 eV at 300 K. The two states' parabolas cross 3.1 eV up, which is the classical barrier to capture without light. Any error in HSE06's gap passes into these energies. Stiff modes rule the phonons' mean energy, and far softer ones the atoms' motion, so that Huang–Rhys factor can't be trusted. In our tests in GaN, this method's emission peaks were 0.15 to 0.9 eV too low.", "H₂ is taken as no richer than at 1000 K and 1 bar, and all else is at 0 K. With the Fermi level less than 0.30 eV below the conduction-band bottom its energy is below zero, so it would form until it had pushed the Fermi level back."]}, "run_times": {"this_property": ["Our DFT code, r²SCAN single point, 2 runs (12 atoms): 7 s (288 k-points) and 9 s (60 k-points) on 4 vCPUs.", "Our DFT code, r²SCAN single point with band energies, 3 runs (12 atoms): from 5 s (60 k-points, bands at 12 k-points) to 13 s (60 k-points, bands at 106 k-points) on 4 vCPUs (Intel Xeon 6975P-C), summing to 28 s.", "Our DFT code, HSE06 single point with band energies (12 atoms, 60 k-points, bands at 2 k-points): 10 min on 16 vCPUs (AMD EPYC).", "Our DFT code, r²SCAN DFPT Γ-point phonons, permittivity and Born charges with their ground state (12 atoms, 128 k-points, further k-points of its own for the field's response): 2.3 min on 4 vCPUs (Intel Xeon Platinum 8488C).", "pydefect, finite-size charge corrections, 14 runs: 2 to 7 s each on 4 vCPUs (Intel Xeon), summing to 49 s.", "Its runs, timed or not, include those on the perfect crystal, and any on an element, but not those behind its hull of competing phases."]}}